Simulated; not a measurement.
{"material": "amorphous SiO₂/largely crystalline HfO₂ with an oxide layer of 75% Dy and 25% Ca", "family": "dipole layers between amorphous silica and largely crystalline hafnia", "design": {"dopant": "Ca", "codopant": "Dy", "share": 75}, "added_cations_1e14_per_cm2": {"Ca": 1.81, "Dy": 5.44}, "method": "Learned potentials made this structure. NEP89 quenched the two films, and PET-MAD relaxed them, and then, with every mass set to 25 u, melted the middle of the stack at 5000 K, held it at 3200 K for 4.5 ps, cooled it to 1400 K in 9 ps and then to 100 K, and relaxed it. r²SCAN in our DFT code at 500 eV (PAW, Γ point, dipole correction) then relaxed it for up to 12 steps, towards 0.12 eV/Å. Atoms tagged 0 stayed where the potentials put them, and those tagged 2 moved as one body. The undoped stacks' and crystalline oxides' values were calculated beforehand in our DFT code, with the same PAW files. A threshold shift is the vacuum step of a blank, which is the same stack with a layer of HfO₂, less this stack's. The learned potential is poor for open 4f shells, so it melted Y in place of Dy, and only the DFT relaxation tells the two apart. There Dy is trivalent, with its 4f electrons held in the core, so their levels are left out of the gap.", "check_against_measurements": "This method missed its check: for six elements, differences between mean shifts were 0.32 V off, where 0.25 was allowed and predicting no change gives 0.44. That supports a large change's direction, and not its size. The other quantities are unchecked. No measured shift was compared for Ca. Measured with Dy alone, in other stacks: about −0.25 V from a 1 nm cap, of which an unknown share reached the interface (Van Elshocht et al., Journal of Vacuum Science and Technology B 27, 209, 2009).", "limits": "There is no silicon channel, gate metal or fixed charge, and the layer was put at the interface by hand. The potentials have no explicit long-range electrostatics. PET-MAD's energies favour large dipoles more than r²SCAN's do, so it probably exaggerates differences between layers. The slab's free faces can set its gap. The melt's height is fixed by an assumed volume for each oxide, which the added thickness mostly repeats.", "note": "This is one small glass. Its step scatters from glass to glass by 0.6 to 1.2 V, depending on the layer, so only the mean of many is a prediction. A state's shares are as our DFT code divides it among the atoms, and another division would give other shares.", "caution": "Some of these results are doubtful; see the notes after them.", "zero_of_the_shifts": "The blank only adds HfO₂ to HfO₂, which should shift nothing, yet its vacuum step lies 0.26 ± 0.05 V from that of the stack with no layer, for an unknown cause. So the zero of these shifts is unsure by about that much, and those from the blank were mostly more negative than the measured ones.", "threshold_shift_of_all_cells_V": {"mean": -0.595, "standard_error": 0.078, "cells": 128, "mean_from_the_stack_with_no_layer": -0.33}, "r2SCAN": {"vacuum_step_hafnia_less_silica_eV": -0.643, "slab_gap_eV": 4.406, "highest_filled_state_shares": {"O": 0.96, "Si": 0.0, "Hf": 0.04, "Ca": 0.0, "Dy": 0.0}, "lowest_empty_state_shares": {"O": 0.4, "Si": 0.0, "Hf": 0.6, "Ca": 0.0, "Dy": 0.0}, "threshold_shift_V": -1.36, "largest_force_left_eV_per_angstrom": 0.069, "dopants": {"Ca": {"effective_coordination_number": 4.81, "oxygen_bond_angstrom": 2.292, "share_of_its_oxygens_on_Si": 0.38, "share_of_its_oxygens_on_Hf": 0.62}, "Dy": {"effective_coordination_number": 5.44, "oxygen_bond_angstrom": 2.261, "share_of_its_oxygens_on_Si": 0.29, "share_of_its_oxygens_on_Hf": 0.71}}, "Si_O_Si_bridges": 42, "oxygens_on_one_Si": 12, "O_O_bonds": 0}, "structure_from_the_learned_potentials": {"cell_angstrom": [10.5, 10.5, 30.0], "elements": "O O Si O Si Si Si O O O O Si O O O O O O O Si O Si O Si O Si Si O O Si O Si O O O O O Si O O Si O Si Si O O Si O O O O Si Si O O O Si O Si O O O O O O O O Si O Si Si O Hf O O Hf O Hf O O Hf O Hf O O O O O Hf Hf O O Hf O O O O Hf O O Hf O O O O O O O Hf Hf O O O O Hf O Hf O Hf Hf O O Hf Hf Hf O O Hf O O Hf O Hf O O O O Hf O Hf O O O O Ca O Dy O Dy O O O O Dy O Dy Dy Dy O O O Ca O", "tags": "0111000110110110100101010110110110111100010001011111101100011000100111012211111112222121122112112121121111221221212222211222112122222111221121211111111111111111111", "positions_angstrom": [[1.367, 3.552, 9.465], [3.091, 4.692, 11.282], [6.753, 5.054, 10.002], [6.057, 1.398, 10.65], [2.68, 0.043, 7.67], [1.785, 3.06, 7.969], [7.221, 2.867, 6.354], [6.455, 10.226, 14.719], [6.878, 9.855, 12.074], [1.906, 1.447, 7.902], [4.87, 8.697, 13.28], [4.721, 7.305, 14.162], [5.672, 4.278, 9.057], [10.142, 0.953, 13.089], [4.507, 5.954, 13.236], [3.459, 10.0, 9.016], [2.016, 1.11, 14.259], [0.466, 3.497, 7.044], [2.461, 7.602, 8.996], [9.735, 2.344, 16.148], [6.526, 1.433, 5.953], [10.413, 6.887, 13.163], [8.234, 2.994, 7.706], [7.226, 0.261, 10.733], [9.153, 5.465, 6.976], [4.571, 5.023, 11.936], [8.942, 1.856, 12.43], [6.089, 9.77, 7.187], [8.595, 1.072, 11.023], [5.735, 10.054, 13.246], [8.081, 5.749, 9.294], [1.49, 9.004, 11.2], [1.505, 2.579, 12.024], [5.876, 3.805, 6.567], [0.097, 3.245, 15.089], [0.813, 7.887, 12.196], [5.607, 5.816, 10.935], [2.334, 3.3, 10.831], [10.291, 7.312, 8.289], [7.688, 7.738, 7.764], [4.943, 3.433, 7.878], [9.511, 3.366, 12.307], [8.811, 6.591, 8.097], [9.366, 3.856, 6.824], [3.839, 0.305, 6.522], [3.119, 8.569, 11.062], [5.399, 0.698, 6.919], [3.602, 2.244, 10.653], [9.402, 6.084, 12.154], [5.146, 3.47, 12.363], [6.097, 7.118, 15.016], [1.106, 4.556, 15.068], [8.549, 4.688, 12.336], [5.242, 8.067, 8.977], [7.566, 4.223, 11.106], [4.82, 0.885, 12.841], [3.756, 8.474, 9.548], [8.5, 3.417, 5.434], [6.584, 8.789, 8.354], [3.399, 7.502, 15.037], [0.717, 5.694, 13.951], [1.533, 9.385, 7.374], [3.312, 3.668, 7.667], [7.314, 9.8, 9.403], [7.706, 1.782, 13.454], [0.505, 9.265, 9.766], [5.182, 1.82, 8.109], [1.248, 1.199, 12.856], [7.694, 4.84, 13.67], [4.9, 1.988, 11.609], [1.046, 8.33, 8.552], [1.646, 10.412, 11.954], [8.359, 9.719, 23.031], [4.861, 0.654, 24.558], [8.087, 5.601, 17.071], [3.118, 2.184, 15.741], [1.36, 7.285, 20.639], [6.454, 6.9, 16.957], [8.342, 10.202, 20.839], [3.282, 10.221, 19.025], [10.094, 0.976, 20.526], [10.106, 5.587, 22.75], [1.354, 4.468, 23.035], [3.109, 0.331, 22.747], [3.107, 5.578, 22.74], [10.03, 10.336, 18.908], [10.109, 0.336, 22.739], [5.284, 8.591, 17.341], [1.27, 3.685, 18.813], [6.608, 7.054, 24.132], [1.356, 0.653, 24.56], [4.886, 10.154, 20.962], [4.864, 8.775, 19.359], [1.354, 3.095, 24.509], [4.794, 4.823, 20.877], [1.364, 2.09, 20.031], [4.853, 3.096, 24.513], [8.266, 3.754, 18.232], [3.106, 3.052, 22.553], [6.562, 10.268, 18.863], [6.66, 1.33, 20.144], [8.356, 5.907, 24.566], [2.859, 4.985, 18.9], [1.297, 4.739, 20.888], [0.97, 5.271, 16.536], [8.554, 2.282, 20.031], [10.107, 8.31, 22.552], [6.607, 8.308, 22.549], [6.475, 6.065, 20.604], [10.108, 7.057, 24.138], [4.858, 5.905, 24.555], [4.842, 7.308, 20.777], [10.109, 3.06, 22.552], [6.779, 4.699, 19.201], [3.109, 7.052, 24.128], [3.108, 8.304, 22.544], [10.109, 1.803, 24.133], [6.609, 0.335, 22.742], [6.609, 1.801, 24.137], [3.16, 0.907, 20.579], [8.37, 5.574, 21.108], [8.359, 0.653, 24.559], [1.358, 9.718, 23.031], [3.108, 1.801, 24.137], [10.229, 6.102, 20.558], [4.733, 2.102, 20.13], [8.357, 8.348, 24.505], [3.086, 6.215, 20.516], [4.857, 8.346, 24.502], [8.36, 3.095, 24.507], [4.857, 4.464, 23.034], [6.609, 5.583, 22.743], [8.358, 4.47, 23.037], [2.691, 2.785, 17.585], [5.069, 2.466, 15.893], [9.718, 7.587, 19.121], [1.36, 8.347, 24.504], [4.859, 9.718, 23.031], [1.339, 10.236, 20.97], [8.367, 9.1, 18.948], [1.36, 5.906, 24.561], [3.575, 0.269, 16.222], [6.603, 3.056, 22.556], [6.864, 7.592, 19.206], [2.187, 9.35, 15.277], [8.194, 2.948, 16.251], [5.586, 0.268, 16.764], [3.244, 7.591, 18.942], [8.656, 9.721, 14.9], [6.617, 2.303, 18.338], [9.786, 7.852, 14.347], [10.017, 4.854, 18.969], [8.285, 8.661, 16.893], [1.389, 8.885, 19.064], [10.219, 2.719, 17.672], [4.804, 3.777, 18.568], [6.695, 3.278, 14.6], [9.937, 6.876, 16.868], [5.085, 5.562, 17.237], [9.703, 0.773, 15.844], [1.162, 8.202, 16.985], [2.976, 6.469, 16.965], [2.59, 3.98, 14.876]]}, "structure_after_r2SCAN": {"cell_angstrom": [10.5, 10.5, 30.0], "elements": "O O Si O Si Si Si O O O O Si O O O O O O O Si O Si O Si O Si Si O O Si O Si O O O O O Si O O Si O Si Si O O Si O O O O Si Si O O O Si O Si O O O O O O O O Si O Si Si O Hf O O Hf O Hf O O Hf O Hf O O O O O Hf Hf O O Hf O O O O Hf O O Hf O O O O O O O Hf Hf O O O O Hf O Hf O Hf Hf O O Hf Hf Hf O O Hf O O Hf O Hf O O O O Hf O Hf O O O O Ca O Dy O Dy O O O O Dy O Dy Dy Dy O O O Ca O", "tags": "0111000110110110100101010110110110111100010001011111101100011000100111012211111112222121122112112121121111221221212222211222112122222111221121211111111111111111111", "positions_angstrom": [[1.367, 3.552, 9.465], [3.06, 4.766, 11.189], [6.73, 5.096, 9.984], [6.055, 1.466, 10.552], [2.68, 0.043, 7.67], [1.785, 3.06, 7.969], [7.221, 2.867, 6.354], [6.381, 10.378, 14.569], [6.918, 9.986, 12.022], [1.906, 1.447, 7.902], [4.86, 8.792, 13.066], [4.658, 7.429, 13.977], [5.672, 4.278, 9.057], [10.075, 1.03, 12.913], [4.458, 6.028, 13.122], [3.459, 10.0, 9.016], [1.877, 1.164, 14.199], [0.466, 3.497, 7.044], [2.461, 7.602, 8.996], [9.544, 2.376, 15.948], [6.526, 1.433, 5.953], [10.306, 6.964, 13.037], [8.234, 2.994, 7.706], [7.237, 0.348, 10.655], [9.153, 5.465, 6.976], [4.529, 5.106, 11.83], [8.926, 1.986, 12.249], [6.089, 9.77, 7.187], [8.597, 1.189, 10.843], [5.691, 10.16, 13.111], [8.081, 5.749, 9.294], [1.488, 9.042, 11.182], [1.538, 2.631, 11.99], [5.876, 3.805, 6.567], [-0.121, 3.293, 14.877], [0.793, 7.961, 12.182], [5.57, 5.909, 10.84], [2.337, 3.349, 10.794], [10.291, 7.312, 8.289], [7.688, 7.738, 7.764], [4.943, 3.433, 7.878], [9.564, 3.469, 12.094], [8.811, 6.591, 8.097], [9.366, 3.856, 6.824], [3.839, 0.305, 6.522], [3.109, 8.583, 11.052], [5.399, 0.698, 6.919], [3.601, 2.319, 10.537], [9.388, 6.184, 11.925], [5.118, 3.557, 12.241], [6.041, 7.244, 14.795], [0.908, 4.575, 14.916], [8.593, 4.78, 12.234], [5.242, 8.067, 8.977], [7.488, 4.276, 11.123], [4.76, 0.965, 12.701], [3.756, 8.474, 9.548], [8.5, 3.417, 5.434], [6.584, 8.789, 8.354], [3.316, 7.649, 14.804], [0.548, 5.762, 13.85], [1.533, 9.385, 7.374], [3.312, 3.668, 7.667], [7.314, 9.8, 9.403], [7.65, 1.98, 13.219], [0.505, 9.265, 9.766], [5.182, 1.82, 8.109], [1.186, 1.251, 12.769], [7.869, 4.97, 13.633], [4.893, 2.066, 11.492], [1.046, 8.33, 8.552], [1.644, 10.471, 11.89], [8.1, 9.892, 22.696], [4.602, 0.828, 24.223], [7.861, 5.668, 16.814], [3.026, 2.3, 15.571], [1.114, 7.439, 20.34], [6.27, 7.034, 16.756], [8.118, 10.322, 20.542], [2.997, 10.357, 18.732], [9.85, 1.121, 20.199], [9.847, 5.76, 22.415], [1.096, 4.641, 22.7], [2.85, 0.504, 22.412], [2.848, 5.752, 22.405], [9.788, 10.469, 18.589], [9.85, 0.51, 22.404], [5.134, 8.766, 17.059], [1.041, 3.864, 18.518], [6.35, 7.228, 23.797], [1.098, 0.826, 24.225], [4.661, 10.328, 20.629], [4.596, 8.952, 19.018], [1.095, 3.269, 24.174], [4.532, 4.994, 20.548], [1.115, 2.242, 19.737], [4.595, 3.27, 24.178], [8.018, 3.84, 17.988], [2.848, 3.226, 22.218], [6.364, 10.395, 18.605], [6.373, 1.436, 19.911], [8.097, 6.08, 24.231], [2.624, 5.156, 18.608], [1.049, 4.893, 20.559], [0.761, 5.253, 16.404], [8.271, 2.401, 19.747], [9.848, 8.483, 22.218], [6.349, 8.481, 22.214], [6.228, 6.224, 20.29], [9.85, 7.23, 23.802], [4.599, 6.079, 24.22], [4.606, 7.487, 20.441], [9.85, 3.234, 22.217], [6.555, 4.798, 18.954], [2.85, 7.225, 23.793], [2.849, 8.478, 22.209], [9.85, 1.977, 23.798], [6.351, 0.509, 22.406], [6.35, 1.975, 23.802], [2.876, 1.073, 20.257], [8.12, 5.779, 20.794], [8.1, 0.827, 24.224], [1.099, 9.892, 22.696], [2.849, 1.975, 23.802], [9.98, 6.251, 20.244], [4.471, 2.255, 19.887], [8.098, 8.522, 24.17], [2.85, 6.4, 20.204], [4.598, 8.52, 24.167], [8.101, 3.268, 24.172], [4.598, 4.637, 22.699], [6.35, 5.756, 22.408], [8.099, 4.644, 22.702], [2.543, 2.906, 17.383], [4.956, 2.652, 15.627], [9.513, 7.71, 18.792], [1.101, 8.52, 24.168], [4.6, 9.891, 22.696], [1.071, 10.383, 20.644], [8.151, 9.223, 18.667], [1.101, 6.079, 24.226], [3.54, 0.425, 16.06], [6.344, 3.23, 22.221], [6.679, 7.706, 18.908], [2.139, 9.486, 15.164], [7.985, 2.93, 16.037], [5.561, 0.53, 16.558], [2.992, 7.749, 18.617], [8.523, 9.765, 14.684], [6.321, 2.396, 18.068], [9.587, 7.882, 14.181], [9.746, 4.965, 18.695], [8.103, 8.753, 16.625], [1.123, 9.002, 18.762], [10.012, 2.789, 17.454], [4.562, 3.934, 18.358], [6.605, 3.455, 14.366], [9.716, 6.942, 16.56], [4.87, 5.736, 17.018], [9.563, 0.812, 15.634], [0.96, 8.26, 16.679], [2.76, 6.556, 16.684], [2.396, 4.05, 14.678]]}, "notes_on_the_results": {"known_limit": "Where our DFT code holds a lanthanide's 4f shell in the core, it uses pslibrary's PAW files with an added f projector. That projector was set by agreement with VASP, so a repeat in VASP isn't wholly independent. "}, "run_times": ["melt and quench of 2 cells with the learned potential PET-MAD, 64 runs (163 atoms): 2,611 to 8,496 s each on 4 vCPUs (AMD EPYC, Intel Xeon).", "r²SCAN relaxation in our DFT code, 128 runs (163 atoms): 133 to 1,072 s each on 16 vCPUs (AMD EPYC, Intel Xeon).", "HSE06 single point in our DFT code, 4 runs (163 atoms): 507 to 1,267 s each on 16 vCPUs (AMD EPYC, Intel Xeon)."]}